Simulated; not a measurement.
{"formula": "Rb2KCoF6", "space_group": "C2/m", "property": "surface energy and band edges", "of": {"face": "(1 1 0)", "termination": "half a plane of K, with RbF at 1.28 Å beneath it as cut"}, "method": {"name": "r²SCAN+U (U = 2.3 eV on Co) on a slab", "program": "dft"}, "notes": ["The cut leaves half of one plane on each side, and a face that ends in a whole plane can have very different values.", "The cut breaks 17.8 Rb–F (2.95 to 3.23 Å) and 8.9 K–F (2.52 Å) bonds per nm², for the two new faces together.", "In the slab, the orbitals that have a U started from the crystal's own filling. The free atoms were slightly shaken. The outer ions' other fillings weren't searched, and one may lie lower.", "The slab is bare and stoichiometric. A learned potential (PET-OMat) chose its cut and starting positions, from which r²SCAN+U relaxed it.", "The remaining notes are on the crystal's structure and ground state.", "In our tests on five chlorides and bromides, the gap in r²SCAN with a U was up to 1.5 eV too narrow. We have tested no fluoride, whose gap may be several eV too narrow.", "r²SCAN+U can choose the wrong magnetic order, or give one to a crystal that really has none.", "With a U, an order of the d orbitals can distort a crystal far more than it really does."], "caution": "Some of these results are doubtful; see the notes after them.", "values": {"surface_energy_J_per_m2": null, "ionisation_energy_eV": null, "electron_affinity_eV": null}, "structure": {"cell": {"a": 10.757, "b": 6.196, "c": 6.255, "beta": 124.67}, "sites": [["Rb", "4i", 0.2477, 0, 0.7454], ["K", "2a", 0, 0, 0], ["Co", "2d", 0, 0.5, 0.5], ["F", "4i", 0.2831, 0, 0.2382], ["F", "8j", 0.0243, 0.2792, 0.3137]], "relaxed_in": "r²SCAN+U (U = 2.3 eV on Co)", "starting_structure": "a calculated one from the Materials Project", "slab": {"atoms": 60, "thickness_A": 15.2, "surface_cell": {"a": 6.28, "b": 10.77, "gamma": 89.5}}}, "ground_state": {"method": "r²SCAN+U", "program": "dft", "energy_above_hull_meV_per_atom": 0, "magnetic_order": "antiferromagnetic"}, "notes_on_the_results": {"notes": ["The slab, or the cell that it's set against, may not have kept the crystal's state of spins and orbitals. More than 3.5 Å below the face, neighbouring atoms move 1.6 Å against each other as the slab relaxes, so it may no longer be a piece of this crystal. So its figures are unreliable, and none is given as a value.", "The remaining notes are on the crystal's structure and ground state.", "The crystal's relaxation began in space group Fm-3m with 10 atoms in the primitive cell, and didn't keep that symmetry.", "Against the structure on which the magnetic orders were first compared, the lowest one's relaxation strains the crystal by up to 1.1% and shifts atoms by up to 0.28 Å."], "on_the_method": {"known_error": "None applies, since it gives no value."}}, "run_times": {"this_property": ["The learned potential PET-OMat, first guess at the structure, which DFT may not use (20 atoms): 9 s on 4 vCPUs (Intel Xeon).", "The learned potential PET-OMat, screening and relaxations of candidate slabs, 3 runs (at most 96 atoms): from 1.9 min (1 face) to 9.4 min (12 faces) on 16 vCPUs (AMD EPYC), summing to 16 min.", "r²SCAN+U single point, 9 runs (spin-polarised): from 12 s (20 atoms, 40 k-points) to 5.2 min (100 atoms, 8 k-points, cell with vacuum) on 16 vCPUs, summing to 12 min.", "r²SCAN+U relaxation in a fixed cell, 8 runs (spin-polarised): from 25 s (20 atoms, 40 k-points, 5 steps) to 11 min (60 atoms, 6 k-points, cell with vacuum, 22 steps) on 16 vCPUs (AMD EPYC), summing to 30 min.", "r²SCAN+U single point with band energies (100 atoms, 8 k-points, bands at 17 k-points, spin-polarised, cell with vacuum): 4.4 min on 16 vCPUs (AMD EPYC).", "r²SCAN+U single point with band energies (20 atoms, 24 k-points, bands at 1 k-point, spin-polarised): 13 s on 4 vCPUs (AMD EPYC).", "HSE06 single point with band energies (20 atoms, 24 k-points, bands at 1 k-point, spin-polarised): 58 s on 16 vCPUs (Intel Xeon).", "Together these used 17 vCPU-hours.", "These runs were for 4 cuts of its faces together."]}}